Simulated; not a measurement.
{"formula": "BaIr2Ga3", "space_group": "Cmcm", "property": "optical response and colour of a metal", "method": {"name": "r²SCAN", "program": "dft", "known_error": "In our tests on 21 metals, its reflectance near 633 nm missed the measured one by 4 percentage points in the median, but by 19 to 28 in copper, TiN and AuAl₂, and in an earlier test by 38 in VN."}, "notes": ["The spectrum is that of independent particles, without local fields or spin–orbit coupling. The free electrons' damping isn't calculated, but taken as 0.1 eV. The transitions between bands are smeared by 0.1 eV, and their lifetimes, which would smooth peaks and dips, are left out.", "A reflectance is a flat surface's at normal incidence, and the colour is that of its mirror reflection in daylight. They and ε are means over polarisations. The film is free-standing and has that mean ε, and the sunlight is AM1.5G. The sphere is far smaller than the wavelength, and a value for a range is a mean over photon energy.", "The lowest plasmon is taken as the first energy at which ε₁ rises through zero with an ε₂ under 2, or under 5 if that zero is sharp. The strongest peak of energy loss can lie far higher. Over 8 eV ε₁ often grazes zero, so the plasmon can be many eV wide, and another zero could have counted. Its energy hasn't been tested against measurement."], "values": {"unscreened_plasma_energy_of_free_electrons_eV": 3.34, "least_unscreened_plasma_energy_over_polarisations_eV": 3.2, "polarisation_of_plasmon_and_onset": "along c", "lowest_plasmon_eV": 12.21, "interband_onset_eV": null, "reflectance_percent": {"450 nm": 45, "550 nm": 48, "633 nm": 53, "650 nm": 54}, "permittivity_at_633_nm": {"ε1": -6.0, "ε2": 14}, "interband_ε2": {"0.5 eV": 51, "0.75 eV": 52, "1 eV": 42, "1.25 eV": 30, "1.5 eV": 23, "2 eV": 13, "3 eV": 7.7, "5 eV": 8.0}, "plasmonic_quality_−ε1/ε2_at_633_nm": 0.44, "colour_CIELAB": {"L*": 75, "a*": 1, "b*": 4, "C*": 4}, "sunlight_absorbed_by_an_opaque_piece_percent": 43, "daylight_through_a_10_nm_film_percent": 37, "width_of_hyperbolic_range_eV": 0.0, "absorption_of_a_small_sphere_in_water_um2_per_um3": {"400 to 700 nm": 22, "700 to 1350 nm": 6.4}, "mean_interband_ε2_from_800_to_2500_nm": 39}, "structure": {"cell": {"a": 10.651, "b": 7.756, "c": 5.681}, "sites": [["Ba", "4c", 0, 0.1518, 0.25], ["Ir", "8e", 0.3081, 0, 0], ["Ga", "4c", 0, 0.5771, 0.25], ["Ga", "8g", 0.1992, 0.7803, 0.25]], "relaxed_in": "r²SCAN", "starting_structure": "a calculated one from the Open Quantum Materials Database"}, "ground_state": {"method": "r²SCAN", "program": "dft", "energy_above_hull_meV_per_atom": 0, "magnetic_order": "none"}, "notes_on_the_results": {"notes": ["The free electrons' plasma energy is 3.34 eV (3.2 along a, 3.2 along b and 3.6 along c). The plasmon is given for light polarised along c, where the crystal conducts best. That polarisation's ε₁ first rises through zero at 1.89 eV, but with an ε₂ of 7.9 that is too damped to count as a plasmon. The lowest zero that is sharp, or has little loss, is the plasmon at 12.21 eV.", "Up to 8 eV, the mean ε₂ of the transitions between bands has a local peak of 8.3 at 4.8 eV. For light polarised along c, the ε₂ of the transitions between bands is already over 1 at 0.3 eV, the lowest energy that is looked at, so no onset is given. A clear window, in which it stays under 1 just above the plasmon, is looked for only where the plasmon lies under 5 eV.", "At 633 nm, by axis, ε is −3.9 + 12i along a, −15 + 21i along b and 1.1 + 7.7i along c. Depending on the polarisation, it reflects 53% along a, 71% along b and 35% along c, a contrast of 36 points.", "The absorption of a small sphere of it in water has no strong, clear peak between 0.5 and 5 eV, but rises to 47 μm² per μm³ by 5 eV. The sphere's plasmon needs ε₁ near −3.5 and a small ε₂.", "From 1.90 eV to 3.81 eV, ε₁ is negative for one polarisation and positive for another, and that is the widest of several such stretches. But to count as hyperbolic it has to be larger in size than ε₂ in both, and no such range is 0.05 eV wide. Within that stretch it comes nearest at 2.32 eV, where ε is 0.39 + 12i along a, −9.5 + 12i along b and 4.0 + 8.6i along c."]}, "run_times": {"this_property": ["r²SCAN single point with independent-particle optics (12 atoms, 240 k-points, 120-point k-mesh for the optics, 183 bands, k·p interpolation between the k-points): 1.9 min on 4 vCPUs (AMD EPYC)."]}}